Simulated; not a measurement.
{"formula": "K2SrHfH8", "space_group": "I-4", "property": "refractive index and optical absorption", "method": {"name": "r²SCAN by independent particles, moved to HSE06's gap, without excitons, local fields, phonons or spin–orbit coupling", "program": "dft", "known_error": "In our tests on 54 crystals with direct gaps over 1.2 eV, it missed the refractive index measured below the gap by 3% on average, while Abbe numbers were about a quarter too high, and absorption near the edge was often only half the measured."}, "notes": ["The onsets share the error of HSE06's gap. In our tests on 150 semiconductors to which it gave 1 to 4 eV, HSE06 missed the measured gap by 0.3 eV on average, and was up to about 1 eV too narrow in ionic ones.", "Coordinates of k are in the reciprocal axes of the conventional cell.", "The remaining notes are on the crystal's structure and ground state.", "The gap in r²SCAN is typically 20 to 30% too narrow, by our tests."], "values": {"refractive_index_at_long_wavelengths": 1.82, "electronic_permittivity": 3.32, "refractive_index_at_589_nm": 1.88, "refractive_index_at_589_nm_by_polarisation": {"across c": 1.87, "along c": 1.88}, "birefringence_at_long_wavelengths": 0.011, "birefringence_at_589_nm": 0.006, "abbe_number": 20, "onset_of_direct_absorption_at_1_per_μm_eV": 3.4, "onset_above_band_gap_eV": 0.13, "onset_of_direct_absorption_at_10_per_μm_eV": 4.23, "direct_absorption_at_589_nm_per_μm": 0, "efficiency_of_an_ideal_solar_cell_0.5_μm_thick_by_direct_absorption_percent": 1.6}, "structure": {"cell": {"a": 6.203, "c": 8.895}, "sites": [["K", "2a", 0, 0, 0], ["K", "2c", 0, 0.5, 0.25], ["Sr", "2b", 0, 0, 0.5], ["Hf", "2d", 0, 0.5, 0.75], ["H", "8g", 0.1233, 0.3707, 0.5688], ["H", "8g", 0.1664, 0.7642, 0.6945]], "relaxed_in": "r²SCAN", "starting_structure": "a calculated one, made by putting other elements into a structure from the Materials Project or the Crystallography Open Database and relaxing it with the learned potential PET-OMat"}, "ground_state": {"method": "r²SCAN", "program": "dft", "energy_above_hull_meV_per_atom": 58, "magnetic_order": "none"}, "notes_on_the_results": {"notes": ["Every transition is moved up by 0.68 eV, which makes the least direct gap 3.28 eV, as in HSE06. That is also its band gap, to within 0.02 eV.", "The transition across r²SCAN's least direct gap, at the zone-boundary point k = (0, 0, 1), is weak: its Kane energy 2|p|²/m is 0.33 eV, as a mean over polarisations (0.50 across c and 0.00 along c). That is summed over the 2 transitions within about 0.03 eV of the lowest. The first transition at that point whose mean Kane energy is 1 eV or more lies 1.35 eV higher.", "Some polarisation reaches 1 per μm at 3.33 eV, and at 3.95 eV all of them do, a spread of 0.61 eV. By axis, it is first reached at 3.33 eV across c and 3.95 eV along c.", "Up to 10 eV, the mean ε₂, smoothed by 0.1 eV, has peaks of 1.1 at 4.3 eV, 3.3 at 5.5 eV, 4.4 at 6.3 eV and 4.6 at 7.9 eV."]}, "run_times": {"this_property": ["HSE06 single point with band energies (12 atoms, 4×4×4 k-mesh, bands at 1 k-point): 21 s on 16 vCPUs (Intel Xeon).", "r²SCAN single point with independent-particle optics (12 atoms, 5×5×5 k-mesh, 78 bands, k·p interpolation between the k-points): 46 s on 4 vCPUs (Intel Xeon).", "r²SCAN single point with independent-particle optics (12 atoms, 5×5×5 k-mesh, 1 k-point for the optics, 30 empty bands): 16 s on 4 vCPUs (Intel Xeon).", "Together these used 9.7 vCPU-minutes."]}}